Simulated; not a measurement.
{"formula": "P4S6", "space_group": "P2_1/m", "property": "refractive index and optical absorption", "method": {"name": "r²SCAN+rVV10 by independent particles, moved to HSE06's gap, without excitons, local fields, phonons or spin–orbit coupling", "program": "dft", "known_error": "In our tests on three crystals of molecules or rare-gas atoms the refractive index was 6 to 9% too high, partly because their relaxed cells are denser than the measured ones."}, "notes": ["Local fields, which are strong in a molecule or a molecular ion, would lower the index most along its bonds, and can halve the birefringence.", "The onsets rest on HSE06's gap, which is too narrow in such crystals, and leave out excitons, which lower a real edge and so take back much of that error, or reverse it. In our two tests, that gap lay 0.3 and 0.4 eV above the measured edge of absorption.", "Coordinates of k are in the reciprocal axes of the conventional cell.", "The remaining notes are on the crystal's structure and ground state.", "In a crystal of molecules, the gap in r²SCAN+rVV10 was typically 35 to 45% narrower than by G₀W₀ in our tests."], "structure": {"cell": {"a": 6.621, "b": 10.584, "c": 6.728, "beta": 90.53}, "sites": [["P", "2e", 0.1826, 0.25, 0.391], ["P", "2e", 0.7089, 0.25, 0.5216], ["P", "4f", 0.2516, 0.6112, 0.7321], ["S", "2e", 0.6465, 0.25, 0.0602], ["S", "2e", 0.9908, 0.25, 0.6498], ["S", "4f", 0.0653, 0.0893, 0.2408], ["S", "4f", 0.3958, 0.0469, 0.7488]], "relaxed_in": "r²SCAN+rVV10", "starting_structure": "a calculated one from the Materials Project"}, "values": {"refractive_index_at_long_wavelengths": 2.44, "electronic_permittivity": 5.96, "refractive_index_at_589_nm": 2.6, "refractive_index_at_589_nm_by_polarisation": {"at 22° from c": 2.35, "at 22° from a": 2.66, "along b": 2.77}, "birefringence_at_long_wavelengths": 0.346, "birefringence_at_589_nm": 0.422, "abbe_number": 11, "onset_of_direct_absorption_at_1_per_μm_eV": 3.1, "onset_above_band_gap_eV": 0.22, "onset_of_direct_absorption_at_10_per_μm_eV": 3.36, "direct_absorption_at_589_nm_per_μm": 0, "efficiency_of_an_ideal_solar_cell_0.5_μm_thick_by_direct_absorption_percent": 3.5}, "ground_state": {"method": "r²SCAN+rVV10", "program": "dft", "energy_above_hull_meV_per_atom": 15, "magnetic_order": "none"}, "notes_on_the_results": {"notes": ["Every transition is moved up by 0.64 eV, which makes the least direct gap 3.00 eV, as in HSE06. The band gap in HSE06 is 2.87 eV, and without phonons nothing is absorbed between the two.", "The transition across r²SCAN+rVV10's least direct gap, at a point near k = (0.24, 0.12, 0.03), is weak: its Kane energy 2|p|²/m is 0.04 eV, as a mean over polarisations. The first transition at that point whose mean Kane energy is 1 eV or more lies 0.68 eV higher.", "Some polarisation reaches 1 per μm at 3.05 eV, and at 3.24 eV all of them do, a spread of 0.19 eV. The first polarisation lies at 14° from c and the last at 21° from a, 83° apart.", "Up to 10 eV, the mean ε₂, smoothed by 0.1 eV, has peaks of 8.0 at 5.6 eV and 8.2 at 8.9 eV.", "Sunlight (AM1.5G) offers 2.6 mA/cm² above the band gap of 2.87 eV, of which a film 500 nm thick on a mirror, with no reflection at its front, absorbs 1.5 by direct transitions. With only the radiative loss of a perfect absorber with that gap, a film's efficiency would be 3.5%.", "The remaining notes are on the crystal's structure and ground state.", "Another structure of this formula, one from the Materials Project in space group P2_1/c, made of separate P₄S₆ molecules whose atoms are bonded differently, lies 5 meV per atom below the crystal."]}, "run_times": {"this_property": ["HSE06 single point with band energies (20 atoms, 24 k-points, bands at 7 k-points): 26 s on 16 vCPUs (AMD EPYC).", "r²SCAN+rVV10 single point with independent-particle optics (20 atoms, 36 k-points, 18-point k-mesh for the optics, 143 bands, k·p interpolation between the k-points): 71 s on 4 vCPUs (AMD EPYC).", "r²SCAN+rVV10 single point with independent-particle optics (20 atoms, 36 k-points, 1 k-point for the optics, 34 empty bands): 15 s on 16 vCPUs (AMD EPYC).", "Together these used 16 vCPU-minutes."]}}